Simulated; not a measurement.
{"formula": "La2Pt3AlSn4", "space_group": "P-4m2", "property": "Mössbauer parameters", "of": {"nucleus": "119Sn"}, "method": {"name": "r²SCAN", "program": "dft", "known_error": "In our tests its isomer shifts missed 27 measured ones by 0.12 mm/s on average, and its splittings were typically a quarter off, and too large for tin(II)."}, "notes": ["The parameters are for atoms at rest. Velocities are for the γ ray of 23.87 keV. The splitting has the sign of eQVzz, for the excited level's tabulated quadrupole moment Q of −132 mb (Stone, IAEA, INDC(NDS)-0833, 2021). A site's number counts its element's sites in the structure's order.", "The isomer shift is against CaSnO₃ or SnO₂, from the density at the nucleus by a straight line that is fitted to the measured shifts of 27 sites. How well it ranks similar crystals hasn't been tested.", "Spin–orbit coupling is left out, which can move the gradients at and beside Pt and Sn. In our tests it moved some heavy elements' by next to nothing, and Bi's in Bi₂Se₃ by over half."], "structure": {"cell": {"a": 4.489, "c": 11.334}, "sites": [["La", "2g", 0, 0.5, 0.2499], ["Pt", "1a", 0, 0, 0], ["Pt", "2g", 0, 0.5, 0.631], ["Al", "1b", 0.5, 0.5, 0], ["Sn", "1c", 0.5, 0.5, 0.5], ["Sn", "1d", 0, 0, 0.5], ["Sn", "2g", 0, 0.5, 0.8619]], "relaxed_in": "r²SCAN", "starting_structure": "a guess, made by putting other elements into a known structure and scaling its cell"}, "values": {"sites": {"Sn1": {"isomer_shift_mm_per_s": 1.59, "quadrupole_splitting_mm_per_s": 0.92, "Vzz_1e21_V_per_m2": -11.1, "asymmetry": 0, "Vzz_axis": "along c"}, "Sn2": {"isomer_shift_mm_per_s": 1.62, "quadrupole_splitting_mm_per_s": 0.93, "Vzz_1e21_V_per_m2": -11.3, "asymmetry": 0, "Vzz_axis": "along c"}, "Sn3": {"isomer_shift_mm_per_s": 1.63, "quadrupole_splitting_mm_per_s": -0.29, "Vzz_1e21_V_per_m2": 3.4, "asymmetry": 0.46, "Vzz_axis": "at right angles to c"}}, "mean_isomer_shift_mm_per_s": 1.62}, "ground_state": {"method": "r²SCAN", "program": "dft", "energy_above_hull_meV_per_atom": 103, "magnetic_order": "none"}, "notes_on_the_results": {"notes": ["By Löwdin's projections, Sn1's valence shell holds 1.36 s and 2.79 p electrons, of which the p orbital along the axis of Vzz holds 1.05 electrons, and the two across it 0.87 each on average; Sn2's valence shell holds 1.37 s and 2.78 p electrons, of which the p orbital along the axis of Vzz holds 1.05 electrons, and the two across it 0.86 each on average; Sn3's valence shell holds 1.28 s and 2.93 p electrons, of which the p orbital along the axis of Vzz holds 0.92 electrons, and the two across it 1.00 each on average. These counts move charge from anions to cations, so they compare only between sites with like neighbours, and to about 0.03 electron. In our tests an imbalance of under 0.2 electron followed the gradient poorly. In a few test crystals an s electron was worth about +3.6 mm/s of shift, and a p electron −0.4."]}, "run_times": {"this_property": ["r²SCAN single point with electric field gradients (10 atoms, 1,620 k-points): 43 s on 16 vCPUs (Intel Xeon).", "r²SCAN single point with electric field gradients (10 atoms, 784 k-points): 96 s on 4 vCPUs (Intel Xeon).", "r²SCAN single point (10 atoms, 384 k-points): 40 s on 4 vCPUs (Intel Xeon).", "Together these used 21 vCPU-minutes."]}}